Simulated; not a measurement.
{"material": "amorphous Sr₀.₇Ti₀.₃O₁.₃ on Si", "family": "amorphous insulators on silicon, germanium and other cubic channels", "design": {"channel": "Si", "host": "Sr", "guest": "Ti", "share": 0.3, "nitrogen": 0}, "what": "one cell of amorphous Sr₀.₇Ti₀.₃O₁.₃", "formula": "Sr31Ti13O57", "method": "Quenched from the melt with the learned potential PET-MAD, which also gave the vibrations, and relaxed with its cell in r²SCAN (our DFT code). The gap with vibrations is from one snapshot, so its difference from the gap at rest is noisy. A gap is at Γ. It passes over one filled level for every 20 anions, and up to as many empty ones that are spread over fewer than ten atoms. The optical permittivity is from r²SCAN in VASP.", "check_against_measurements": {"summary": "This method failed its check, against internal photoemission from one group on 12 channels and photoemission from seven groups on silicon. Between channels, a change in the insulator's conduction edge over the channel's valence edge was 0.68 eV off (root mean square), where 0.5 was allowed and predicting no change gives 0.70. A change of insulator was 0.69 eV off for electrons, against 0.64, and 0.87 for holes, against 0.92. Without silica, both were about twice as far off as predicting no change. Against internal photoemission, the conduction edges of insulators other than silica lay 0.5 eV too low on silicon, on average, and 0.5 eV too high on germanium. Barriers for holes were 0.7 eV too high on average, and Al₂O₃'s and HfO₂'s on silicon 0.9 to 2.3 eV too high. Nine of the alloy channels weren't compared, SiGe among them. The channel's gap, which the barrier for electrons subtracts, is unchecked, as are the density, the permittivity and the bonds.", "properties": {}}, "caveats": ["By our own rule, a cell is partly crystallised if its cations' strongest Bragg peak is over half a perfect crystal's. Glassy ones have 0.15 to 0.4 of it, and some lie between.", "The hybrid's gaps of these glasses can miss those of real films by about 2 eV either way. Silica's is 9.9 eV against a measured 8.9 (Afanas'ev and Stesmans, 2000)."], "quench_ps": 13.8, "partly_crystallised": false, "density_g_cm3": 4.017, "optical_permittivity_zz": 3.316, "gap_ev": {"r2scan": 3.488, "hse06": 4.453, "dielectric_dependent_pbe0": 5.636, "dielectric_dependent_pbe0_with_vibrations": 5.525}, "cations": {"Sr": {"anions_around": 5.903, "median_bond_angstrom": 2.54}, "Ti": {"anions_around": 4.538, "median_bond_angstrom": 1.84}}, "largest_force_left_ev_angstrom": 0.056, "structure_from_learned_potential": {"lattice_angstrom": [[12.136, 0.0, 0.0], [0.0, 12.136, 0.0], [0.0, 0.0, 12.136]], "sites_fractional": [["O", 0.5998, 0.1827, 0.9572], ["Sr", 0.5377, 0.6787, 0.0091], ["Sr", 0.5397, 0.452, 0.285], ["O", 0.8009, 0.0387, 0.5353], ["Sr", 0.2963, 0.4545, 0.0343], ["O", 0.8802, 0.4196, 0.8656], ["O", 0.1646, 0.3481, 0.4512], ["Sr", 0.7536, 0.123, 0.1027], ["O", 0.6582, 0.9953, 0.2378], ["O", 0.3217, 0.053, 0.8091], ["Sr", 0.5051, 0.4611, 0.8071], ["O", 0.488, 0.5279, 0.4566], ["O", 0.9273, 0.807, 0.2429], ["O", 0.4005, 0.802, 0.6277], ["Ti", 0.6713, 0.9765, 0.5882], ["Sr", 0.2069, 0.7571, 0.5703], ["O", 0.1414, 0.5566, 0.6326], ["O", 0.524, 0.6258, 0.6961], ["Sr", 0.3823, 0.0043, 0.6064], ["O", 0.5578, 0.0075, 0.4998], ["O", 0.1709, 0.1036, 0.1953], ["Sr", 0.6558, 0.4761, 0.541], ["O", 0.3883, 0.9508, 0.2699], ["Ti", 0.1808, 0.0913, 0.7779], ["O", 0.2061, 0.9509, 0.5476], ["O", 0.3852, 0.603, 0.9042], ["Ti", 0.2821, 0.611, 0.2574], ["O", 0.3781, 0.2599, 0.066], ["O", 0.6667, 0.7581, 0.1702], ["O", 0.1668, 0.1773, 0.6531], ["Sr", 0.9428, 0.6117, 0.8675], ["Sr", 0.7016, 0.8179, 0.8044], ["Sr", 0.5892, 0.1434, 0.3514], ["O", 0.9967, 0.8265, 0.4667], ["O", 0.6929, 0.8305, 0.6005], ["O", 0.1897, 0.6048, 0.1399], ["O", 0.3411, 0.4716, 0.2439], ["Sr", 0.2121, 0.7184, 0.9643], ["O", 0.3003, 0.1669, 0.4398], ["Sr", 0.2668, 0.0993, 0.0309], ["Ti", 0.527, 0.28, 0.0507], ["O", 0.4774, 0.8798, 0.0746], ["O", 0.8756, 0.2592, 0.6871], ["O", 0.6779, 0.3327, 0.4009], ["Sr", 0.7921, 0.6395, 0.2805], ["Sr", 0.0204, 0.4974, 0.1879], ["O", 0.7151, 0.6412, 0.4521], ["Ti", 0.2218, 0.5456, 0.7579], ["Sr", 0.3133, 0.4756, 0.5129], ["Sr", 0.505, 0.9979, 0.8979], ["O", 0.793, 0.1764, 0.3045], ["Sr", 0.0187, 0.479, 0.4929], ["Ti", 0.4232, 0.7181, 0.7541], ["O", 0.0177, 0.8132, 0.9521], ["Sr", 0.746, 0.1506, 0.8023], ["O", 0.9859, 0.6174, 0.3569], ["O", 0.13, 0.3467, 0.1164], ["Sr", 0.0657, 0.9254, 0.1248], ["Ti", 0.8265, 0.3935, 0.7284], ["O", 0.6782, 0.3751, 0.7315], ["O", 0.684, 0.931, 0.0134], ["O", 0.9151, 0.7839, 0.7454], ["O", 0.7243, 0.6618, 0.9255], ["Sr", 0.2175, 0.9958, 0.3561], ["Sr", 0.8367, 0.7762, 0.0534], ["O", 0.8461, 0.3077, 0.1258], ["O", 0.3904, 0.7072, 0.2028], ["Sr", 0.7565, 0.4689, 0.0222], ["O", 0.9108, 0.3729, 0.3438], ["Sr", 0.8533, 0.2277, 0.4893], ["Sr", 0.0007, 0.2019, 0.2254], ["Ti", 0.6164, 0.8935, 0.1391], ["Sr", 0.0156, 0.9928, 0.5772], ["Sr", 0.837, 0.9735, 0.3271], ["Sr", 0.5402, 0.7214, 0.4995], ["O", 0.258, 0.6971, 0.7602], ["O", 0.9093, 0.5914, 0.065], ["O", 0.134, 0.1621, 0.8966], ["Ti", 0.9705, 0.8927, 0.832], ["Sr", 0.0445, 0.3326, 0.9403], ["O", 0.8563, 0.9807, 0.8541], ["O", 0.585, 0.2615, 0.186], ["Sr", 0.2643, 0.2795, 0.2505], ["O", 0.1392, 0.5141, 0.8829], ["O", 0.1597, 0.8176, 0.2756], ["O", 0.8617, 0.5031, 0.6294], ["O", 0.3263, 0.4487, 0.7183], ["Sr", 0.8528, 0.71, 0.5649], ["Ti", 0.1726, 0.2086, 0.5021], ["O", 0.2318, 0.6255, 0.3983], ["O", 0.6256, 0.017, 0.729], ["O", 0.9171, 0.0368, 0.16], ["Ti", 0.0337, 0.7593, 0.3365], ["O", 0.2571, 0.8919, 0.0613], ["O", 0.7218, 0.4699, 0.2196], ["Ti", 0.3575, 0.8552, 0.1683], ["Ti", 0.783, 0.337, 0.2716], ["O", 0.0514, 0.1394, 0.44], ["O", 0.5404, 0.4255, 0.0109], ["O", 0.0852, 0.9703, 0.7656], ["O", 0.4996, 0.807, 0.8462]]}, "structure_after_r2scan": {"lattice_angstrom": [[11.788, -0.025, 0.464], [-0.025, 12.32, 0.404], [0.464, 0.404, 12.128]], "sites_fractional": [["O", 0.6533, 0.2625, 0.9858], ["Sr", 0.5262, 0.6576, 0.0282], ["Sr", 0.5343, 0.4552, 0.2844], ["O", 0.8055, 0.0308, 0.5221], ["Sr", 0.2842, 0.4601, 0.0328], ["O", 0.8721, 0.4313, 0.8555], ["O", 0.1903, 0.3433, 0.4484], ["Sr", 0.7578, 0.1489, 0.1195], ["O", 0.6415, 0.0264, 0.247], ["O", 0.296, 0.0495, 0.8143], ["Sr", 0.5044, 0.4542, 0.823], ["O", 0.4935, 0.5447, 0.449], ["O", 0.9579, 0.8093, 0.2331], ["O", 0.3812, 0.7516, 0.6105], ["Ti", 0.6749, 0.9671, 0.59], ["Sr", 0.1804, 0.7448, 0.5783], ["O", 0.1279, 0.5426, 0.6392], ["O", 0.549, 0.6349, 0.7176], ["Sr", 0.3794, 0.9521, 0.6402], ["O", 0.5536, 0.986, 0.5094], ["O", 0.1882, 0.0949, 0.205], ["Sr", 0.6595, 0.4769, 0.5332], ["O", 0.4313, 0.9338, 0.2404], ["Ti", 0.1624, 0.1047, 0.7787], ["O", 0.2113, 0.9382, 0.5481], ["O", 0.383, 0.6077, 0.9042], ["Ti", 0.2721, 0.6095, 0.2534], ["O", 0.3982, 0.2919, 0.9852], ["O", 0.6935, 0.8213, 0.1932], ["O", 0.1882, 0.1987, 0.6559], ["Sr", 0.9568, 0.6105, 0.8665], ["Sr", 0.6651, 0.7894, 0.7941], ["Sr", 0.5678, 0.1525, 0.3729], ["O", 0.0187, 0.8054, 0.4519], ["O", 0.7075, 0.8242, 0.5975], ["O", 0.1836, 0.6086, 0.1373], ["O", 0.3271, 0.473, 0.2515], ["Sr", 0.2194, 0.733, 0.9622], ["O", 0.3215, 0.159, 0.4298], ["Sr", 0.2544, 0.1531, 0.023], ["Ti", 0.5256, 0.3079, 0.0584], ["O", 0.4935, 0.8425, 0.0633], ["O", 0.8485, 0.239, 0.7114], ["O", 0.6672, 0.3328, 0.4038], ["Sr", 0.8007, 0.6517, 0.2679], ["Sr", 0.0139, 0.488, 0.1791], ["O", 0.7294, 0.6478, 0.4479], ["Ti", 0.2068, 0.5385, 0.761], ["Sr", 0.3141, 0.4905, 0.5136], ["Sr", 0.4606, 0.9714, 0.9137], ["O", 0.7922, 0.1878, 0.3111], ["Sr", 0.0339, 0.4737, 0.4781], ["Ti", 0.4107, 0.692, 0.7518], ["O", 0.0313, 0.8177, 0.9398], ["Sr", 0.7444, 0.0995, 0.8407], ["O", 0.9855, 0.6126, 0.339], ["O", 0.1447, 0.325, 0.1134], ["Sr", 0.0824, 0.939, 0.1175], ["Ti", 0.8161, 0.3817, 0.7298], ["O", 0.6651, 0.3901, 0.724], ["O", 0.6411, 0.0062, 0.0233], ["O", 0.9689, 0.7799, 0.7138], ["O", 0.7161, 0.6689, 0.9422], ["Sr", 0.2604, 0.9876, 0.356], ["Sr", 0.8334, 0.79, 0.0385], ["O", 0.8713, 0.3256, 0.1345], ["O", 0.3956, 0.6928, 0.1965], ["Sr", 0.7561, 0.4724, 0.0271], ["O", 0.9213, 0.368, 0.3559], ["Sr", 0.8548, 0.2205, 0.5074], ["Sr", 0.0111, 0.1937, 0.2419], ["Ti", 0.5938, 0.9284, 0.1542], ["Sr", 0.0127, 0.9716, 0.559], ["Sr", 0.8163, 0.9531, 0.3114], ["Sr", 0.5511, 0.7293, 0.4886], ["O", 0.2249, 0.6851, 0.7719], ["O", 0.9121, 0.6001, 0.0606], ["O", 0.1083, 0.1683, 0.8992], ["Ti", 0.9751, 0.8802, 0.8163], ["Sr", 0.0139, 0.3273, 0.9581], ["O", 0.832, 0.9128, 0.8596], ["O", 0.4995, 0.2657, 0.2067], ["Sr", 0.2853, 0.2773, 0.2614], ["O", 0.1312, 0.4901, 0.8944], ["O", 0.2018, 0.8161, 0.2509], ["O", 0.8637, 0.4699, 0.6064], ["O", 0.3427, 0.4857, 0.7142], ["Sr", 0.8646, 0.6926, 0.5604], ["Ti", 0.1912, 0.2044, 0.5038], ["O", 0.2025, 0.6274, 0.3933], ["O", 0.6257, 0.9985, 0.7333], ["O", 0.9225, 0.0455, 0.157], ["Ti", 0.0593, 0.7449, 0.3223], ["O", 0.2845, 0.9072, 0.042], ["O", 0.7316, 0.4752, 0.2288], ["Ti", 0.358, 0.8433, 0.1591], ["Ti", 0.7929, 0.3423, 0.2878], ["O", 0.0621, 0.1453, 0.4546], ["O", 0.5376, 0.4566, 0.053], ["O", 0.0508, 0.0029, 0.7516], ["O", 0.4478, 0.8185, 0.8097]]}, "run_times": ["r²SCAN and HSE06 on the channel's crystal in our DFT code (8 atoms): 26 s on 16 vCPUs (Intel Xeon).", "melt, quench and vibrations of the glass with PET-MAD, 6 runs (101 atoms): 1,499 to 1,997 s each on 4 vCPUs (AMD EPYC).", "r²SCAN relaxation of the glass in our DFT code, 6 runs (101 atoms): 167 to 757 s each on 16 vCPUs (AMD EPYC, Intel Xeon).", "levels of the glass in our DFT code, once with HSE06 and twice with dielectric-dependent PBE0, 6 runs (101 atoms): 287 to 1,269 s each on 16 vCPUs (AMD EPYC, Intel Xeon).", "melt and quench of the insulator on the channel with PET-MAD, 10 runs (219 atoms): 467 to 1,057 s each on 16 vCPUs (AMD EPYC, Intel Xeon).", "r²SCAN relaxation of the stack in our DFT code, 10 runs (219 atoms): 184 to 561 s each on 16 vCPUs (AMD EPYC, Intel Xeon)."]}